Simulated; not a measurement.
{"formula": "MnCoSi2", "space_group": "P2_1", "property": "relaxed structure and formation energy", "method": {"name": "r²SCAN", "program": "dft", "known_error": "On magnetic metals in our tests, it missed measured formation enthalpies by 0.08 eV per atom and volumes by 2% on average. Its competing phases and elements may have used one too. Put on one zero, their energies agreed within 0.13 meV per atom in nine of ten, but about one magnetic run in fifty ended in another state."}, "notes": ["A learned potential took the relaxation's first steps, and DFT finished it. No distortion of lower symmetry was looked for, except any that an order of spins or orbitals brings, so the crystal may be unstable against one.", "The hull is built from a list of measured and predicted phases of these elements, in the same method. Most of those were relaxed by a learned potential and then loosely by DFT, which in a few left the potential's cell as it was.", "In our tests the cohesive energies of 22 transition metals missed by 0.4 eV per atom on average, and a compound carries its elements' errors in proportion.", "The states at the Fermi level are averaged over about 0.1 eV.", "A label such as Si1 counts that element's sites, in the structure's order.", "The formation energy is relative to antiferromagnetic δ-Mn (lower in r²SCAN than its usual form), ferromagnetic fcc Co (lower in r²SCAN than its usual form) and diamond Si.", "Our list of phases has no other structure of this formula, so none was compared.", "The relaxed crystal is itself among the listed phases, one from the Materials Project.", "r²SCAN puts the magnetic metals Cr, Fe and Co too low in energy beside many of their compounds, so one that has been made can seem unstable, most of all where that element is among its competing phases. In our tests, the formation energies of CoSb, Co₂P, Zr₂Co, HfCo₂, FeGe, FeSi and Cr₃Si lay about 0.1 to 0.2 eV per atom above measured ones, but those of Pt's alloys with Cr or Fe (CrPt₃, FePt, FePt₃ and Fe₃Pt) lay about as far below.", "r²SCAN can give a metal moments that are too large, or that the real one lacks, and can choose the wrong order."], "structure": {"cell": {"a": 4.487, "b": 4.431, "c": 4.471, "beta": 89.49}, "sites": [["Mn", "2a", 0.1052, 0, 0.366], ["Co", "2a", 0.3911, 0.2194, 0.86], ["Si", "2a", 0.0955, 0.5155, 0.1481], ["Si", "2a", 0.4092, 0.7029, 0.6601]], "relaxed_in": "r²SCAN", "before_relaxation": {"source": "a calculated one from the Materials Project", "space_group": "P2_1", "cell": {"a": 4.494, "b": 4.437, "c": 4.505, "beta": 90.61}, "sites": [["Mn", "2a", 0.1067, 0, 0.3712], ["Co", "2a", 0.3899, 0.2264, 0.8636], ["Si", "2a", 0.0881, 0.5196, 0.1491], ["Si", "2a", 0.4117, 0.7027, 0.6574]]}}, "values": {"formation_energy_eV_per_atom": -0.364, "energy_above_hull_meV_per_atom": 51, "cohesive_energy_eV_per_atom": 4.69, "band_gap_eV": 0.0, "states_at_fermi_level_per_eV_per_atom": 0.3, "unenhanced_sommerfeld_coefficient_mJ_per_K2_per_mol_of_atoms": 0.71, "density_g_per_cm3": 6.35, "volume_Å3_per_atom": 11.11, "magnetic_order": "ferromagnetic", "kind_of_order_is_decided_in_this_method": true, "net_moment_μB_per_formula_unit": 2.05, "dimensions_of_bonding": 3, "is_polar": true, "nearest_neighbours_Å": {"Co–Si": 2.26, "Mn–Si": 2.31}, "neighbours": {"Mn": "7 Si at 2.31 to 2.48 Å, 2 Mn at 2.69 Å and 4 Co at 2.74 to 2.77 Å", "Co": "7 Si at 2.26 to 2.49 Å, 2 Co at 2.73 Å and 4 Mn at 2.74 to 2.77 Å", "Si1": "3 Co (1 at 2.26, 1 at 2.36 and 1 at 2.47 Å), 4 Mn (1 at 2.34, 1 at 2.36 and 2 at 2.48 Å) and 6 Si at 2.72 to 2.82 Å", "Si2": "3 Mn (1 at 2.31, 1 at 2.36 and 1 at 2.48 Å), 4 Co at 2.32 to 2.49 Å and 6 Si at 2.72 to 2.82 Å"}, "lowest_mixture_of_other_formulas": [{"formula": "Mn5Si3", "space_group": "P6_3/mcm", "share_of_atoms": 0.4, "formation_energy_eV_per_atom": -0.378, "structure_is_from": "the Materials Project"}, {"formula": "CoSi2", "space_group": "Fm-3m", "share_of_atoms": 0.3, "formation_energy_eV_per_atom": -0.401, "structure_is_from": "the Materials Project"}, {"formula": "CoSi", "space_group": "P2_13", "share_of_atoms": 0.3, "formation_energy_eV_per_atom": -0.479, "structure_is_from": "the Materials Project"}], "energy_above_that_mixture_meV_per_atom": 51}, "run_times": {"relaxation_and_ground_state": ["r²SCAN single point, 7 runs (8 atoms): from 6 s (96 k-points, spin-polarised) to 18 s (360 k-points, spin-polarised, light settings) on 4 vCPUs (AMD EPYC), summing to 85 s.", "r²SCAN single point, 15 runs (spin-polarised): from 11 s (16 atoms, 180 k-points, light settings) to 83 s (16 atoms, 8×8×8 k-mesh) on 16 vCPUs (AMD EPYC), summing to 4.9 min.", "r²SCAN relaxation, 4 runs: from 11 s (8 atoms, 432 k-points, 7 steps) to 35 s (16 atoms, 210 k-points, spin-polarised, 6 steps) on 16 vCPUs (AMD EPYC), summing to 98 s.", "r²SCAN single point, 2 runs (8 atoms, spin-polarised, light settings): 30 s (360 k-points) and 92 s (320 k-points) on 4 vCPUs (AMD EPYC).", "r²SCAN single point, 7 runs (spin-polarised, light settings): from 21 s (16 atoms, 180 k-points) to 4.1 min (16 atoms, 192 k-points) on 16 vCPUs (AMD EPYC), summing to 12 min.", "r²SCAN single point with band energies, 5 runs (8 atoms, 1,024 k-points, spin-polarised): from 14 s (bands at 24 k-points) to 41 s (bands at 732 k-points) on 16 vCPUs (AMD EPYC), summing to 2.8 min.", "Together these used 5.9 vCPU-hours."]}}